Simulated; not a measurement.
{"material": "amorphous Si₂Tb₂O₇ on monolayer WSe₂", "family": "amorphous insulators on monolayer channels", "design": {"channel": "WSe2", "host": "Si", "guest": "Tb", "share": 0.5, "nitrogen": 0}, "what": "one periodic stack of amorphous Si₂Tb₂O₇ and monolayer WSe₂, with two interfaces", "formula": "Tb22W12H8O81Se24Si22", "method": "A stack is periodic, with one perfect trigonal prismatic sheet of 12 formula units between the two faces of a film of the insulator. The film was melted and quenched alone by the learned potential PET-MAD, with every mass set to 25 u, and four hydrogens on each face, which extra anions balance (two H₂O in an oxide). Restraints kept it within 21 Å, the anions apart, and each hydrogen on an anion near its face. That potential, with D3's dispersion, laid the sheet on the film and set the stack's height. Then r²SCAN+rVV10 relaxed its atoms for up to about eight steps at Γ, and r²SCAN at one other k-point lined up the sheet and the film's middle by the potentials at their atoms. The insulator's edges are medians over 6 cells of the glass alone, which PET-MAD quenched and r²SCAN relaxed. They are from PBE0 with 1/ε∞ of exact exchange, in one snapshot of PET-MAD's zero-point and 300 K vibrations. The sheet is cut from the 2H crystal, as r²SCAN+rVV10 relaxes that. Its edges are the free sheet's in HSE06, each moved as spin–orbit coupling moves r²SCAN's. The code is our DFT code, but for the crystal, the spin–orbit shifts and the glass's ε∞, which are VASP's.", "check_against_measurements": {"summary": "This method failed its check, against 20 barriers for holes by photoemission on MoS₂ and WS₂ of one or more layers. A change of insulator was 1.31 eV off (root mean square), where 0.5 was allowed and predicting no change gives 1.28. The values were 1.0 eV off, and the worst, one each of TiO₂ and ZnO, 2.5 eV. Three changes of channel on silica were 0.95 eV off, against 0.57. Six conduction edges by internal photoemission were from 0.4 eV too low to 1.4 eV too high. These figures are from before hydrogen was tethered to the anions in the melt. The channel's gap, which the barrier for electrons subtracts, is unchecked, as are the density, the permittivity and the bonds.", "properties": {}}, "known_limit": "Where our DFT code holds a lanthanide's 4f shell in the core, it uses pslibrary's PAW files with an added f projector. That projector was set by agreement with VASP, so a repeat in VASP isn't wholly independent.", "caveats": ["The barriers rest on the dipoles of the film's faces, which the potential and the assumed amount of hydrogen set, and the standard errors leave that out. The potential feels no long-range field, and nothing keeps a film unpolarised. So a stack's barriers are for the film's middle, between faces whose own can differ by 2 eV. An insulator that is grown on a sheet may meet it quite differently, and its screening of the sheet's gap isn't included.", "A stack has a gap if r²SCAN gives it over 0.3 eV at its one k-point. The others are averaged in, and the mean is unsound if they are the majority.", "The learned potential treated Tb as Y. DFT has Tb with its 4f shell in the core, so the edges leave out any 4f levels.", "By our own rule, a cell is partly crystallised if its cations' strongest Bragg peak is over half a perfect crystal's. Glassy ones have 0.15 to 0.4 of it, and some lie between.", "The hybrid's gaps of these glasses can miss those of real films by about 2 eV either way. Silica's is 9.9 eV against a measured 8.9 (Afanas'ev and Stesmans, 2000).", "The quick quench leaves defects in some films, such as molecules of water, or silicon with under four anions."], "against_photoemission": "This very pair wasn't compared. In the check's SiO₂ on multilayer WSe₂, the insulator's conduction edge over the channel's valence edge is 0.41 eV below one group's measured value. This design may miss by another amount.", "this_stack": {"electron_barrier_ev": 1.917, "hole_barrier_ev": 3.564, "r2scan_gap_at_one_k_point_ev": 2.295}, "mean_of_all_stacks": {"electron_barrier_ev": 2.011, "hole_barrier_ev": 3.469, "percent_with_a_gap": 100.0}, "partly_crystallised": false, "strongest_bragg_peak_of_the_cations": 0.176, "closest_pair_across_without_hydrogen": {"atoms": "Se–O", "angstrom": 3.14}, "hydrogens_on_no_anion": 0, "quench_ps": 14.7, "structure_from_learned_potential": {"lattice_angstrom": [[11.424, 0.0, 0.0], [-5.712, 9.894, 0.0], [0.0, 0.0, 26.918]], "sites_fractional": [["W", 0.1447, 0.6614, 0.0632], ["Se", 0.8111, 0.3289, 0.0011], ["Se", 0.8098, 0.3273, 0.1238], ["W", 0.3109, 0.9952, 0.0631], ["Se", 0.9767, 0.662, 0.0029], ["Se", 0.9774, 0.661, 0.1252], ["W", 0.1443, 0.1614, 0.0631], ["Se", 0.8112, 0.8278, 0.0016], ["Se", 0.8103, 0.8285, 0.1248], ["W", 0.3108, 0.495, 0.0627], ["Se", 0.9779, 0.1615, 0.0011], ["Se", 0.9776, 0.1622, 0.1246], ["W", 0.4776, 0.8281, 0.0628], ["Se", 0.1442, 0.4954, 0.001], ["Se", 0.1442, 0.4945, 0.1244], ["W", 0.4772, 0.3278, 0.063], ["Se", 0.1439, 0.9944, 0.0015], ["Se", 0.1451, 0.9959, 0.1252], ["W", 0.6436, 0.6612, 0.0632], ["Se", 0.3107, 0.3279, 0.0011], ["Se", 0.3109, 0.3287, 0.1248], ["W", 0.811, 0.9951, 0.063], ["Se", 0.4779, 0.6615, 0.0012], ["Se", 0.477, 0.6614, 0.1248], ["W", 0.6432, 0.1607, 0.0625], ["Se", 0.3103, 0.8278, 0.0012], ["Se", 0.3111, 0.8282, 0.1245], ["W", 0.8094, 0.4945, 0.0633], ["Se", 0.4769, 0.1612, 0.0009], ["Se", 0.4777, 0.1616, 0.1248], ["W", 0.978, 0.8294, 0.0638], ["Se", 0.644, 0.4949, 0.0014], ["Se", 0.6432, 0.4948, 0.1251], ["W", 0.978, 0.3283, 0.0627], ["Se", 0.6444, 0.9944, 0.001], ["Se", 0.644, 0.9948, 0.1245], ["O", 0.1724, 0.5378, 0.6374], ["Si", 0.2323, 0.7271, 0.2842], ["Si", 0.0578, 0.478, 0.4794], ["Tb", 0.8263, 0.4504, 0.5514], ["O", 0.2013, 0.1116, 0.4386], ["Tb", 0.0065, 0.8087, 0.3464], ["O", 0.6217, 0.2029, 0.7267], ["O", 0.3322, 0.8904, 0.5936], ["O", 0.9968, 0.858, 0.4384], ["O", 0.8986, 0.4114, 0.4593], ["Tb", 0.906, 0.6506, 0.4616], ["O", 0.7, 0.2585, 0.8115], ["O", 0.2419, 0.2995, 0.3701], ["O", 0.2646, 0.4103, 0.6891], ["O", 0.985, 0.4585, 0.7089], ["O", 0.563, 0.2977, 0.3081], ["O", 0.6935, 0.4715, 0.4852], ["O", 0.1961, 0.0483, 0.6025], ["Tb", 0.7404, 0.6931, 0.699], ["O", 0.9504, 0.0541, 0.4194], ["O", 0.1062, 0.7287, 0.7282], ["O", 0.6802, 0.8618, 0.705], ["Tb", 0.3249, 0.4657, 0.4194], ["O", 0.1278, 0.5433, 0.4047], ["Tb", 0.9032, 0.3988, 0.3739], ["O", 0.3291, 0.6527, 0.5279], ["Si", 0.308, 0.5586, 0.6715], ["O", 0.1563, 0.5765, 0.2589], ["O", 0.5165, 0.0007, 0.4845], ["Si", 0.5373, 0.2053, 0.3554], ["O", 0.9059, 0.0989, 0.6972], ["Tb", 0.9849, 0.2199, 0.54], ["Si", 0.5104, 0.136, 0.6818], ["O", 0.7169, 0.2456, 0.5411], ["O", 0.8758, 0.5964, 0.3853], ["O", 0.0855, 0.8041, 0.5713], ["Si", 0.0629, 0.6787, 0.8356], ["O", 0.6761, 0.9107, 0.4242], ["O", 0.558, 0.6225, 0.3304], ["O", 0.9486, 0.2929, 0.6328], ["O", 0.2324, 0.7446, 0.8263], ["Tb", 0.541, 0.8412, 0.6473], ["O", 0.9958, 0.5461, 0.799], ["O", 0.6276, 0.5953, 0.7715], ["O", 0.838, 0.6928, 0.5402], ["O", 0.3866, 0.1663, 0.6926], ["Si", 0.9806, 0.5797, 0.7404], ["O", 0.6672, 0.3142, 0.3907], ["O", 0.043, 0.0517, 0.5114], ["Si", 0.5378, 0.3962, 0.465], ["O", 0.9517, 0.5289, 0.6177], ["O", 0.4082, 0.3295, 0.6056], ["Si", 0.2536, 0.6949, 0.3953], ["O", 0.0356, 0.3562, 0.317], ["Si", 0.8588, 0.1274, 0.6441], ["O", 0.3085, 0.72, 0.3364], ["O", 0.4593, 0.9779, 0.6798], ["Si", 0.0377, 0.0097, 0.4533], ["O", 0.6428, 0.6956, 0.2368], ["O", 0.5293, 0.4618, 0.4125], ["O", 0.169, 0.1281, 0.7304], ["O", 0.4031, 0.4003, 0.4916], ["O", 0.8093, 0.7282, 0.3117], ["Tb", 0.214, 0.2226, 0.6541], ["O", 0.5033, 0.9909, 0.7909], ["Tb", 0.6874, 0.2125, 0.4607], ["O", 0.659, 0.4829, 0.588], ["O", 0.3675, 0.8291, 0.2525], ["Tb", 0.6672, 0.5051, 0.3447], ["Tb", 0.3557, 0.0121, 0.4425], ["O", 0.0415, 0.6249, 0.8928], ["O", 0.2674, 0.9917, 0.7656], ["O", 0.8368, 0.5722, 0.7331], ["Si", 0.0121, 0.4429, 0.2714], ["Si", 0.3117, 0.144, 0.7491], ["Si", 0.2357, 0.1575, 0.3759], ["O", 0.8162, 0.1088, 0.4868], ["O", 0.3583, 0.6926, 0.7048], ["O", 0.0804, 0.6329, 0.4919], ["Si", 0.8013, 0.9851, 0.7375], ["O", 0.4847, 0.2349, 0.4741], ["Tb", 0.0433, 0.8931, 0.7519], ["Tb", 0.6257, 0.4043, 0.7627], ["O", 0.2908, 0.0111, 0.5216], ["Tb", 0.5285, 0.8074, 0.4952], ["O", 0.4204, 0.2651, 0.7818], ["Tb", 0.9486, 0.8797, 0.5996], ["O", 0.1294, 0.0283, 0.3467], ["O", 0.8069, 0.1742, 0.3971], ["O", 0.702, 0.0746, 0.6363], ["O", 0.9459, 0.8374, 0.6761], ["O", 0.6877, 0.8841, 0.3064], ["O", 0.5758, 0.8866, 0.568], ["Tb", 0.3285, 0.8411, 0.7489], ["Tb", 0.3631, 0.5014, 0.5592], ["Si", 0.8134, 0.0589, 0.4299], ["O", 0.2274, 0.8157, 0.4095], ["O", 0.9661, 0.3549, 0.2203], ["Si", 0.5533, 0.3745, 0.6301], ["Tb", 0.1696, 0.6639, 0.5694], ["Si", 0.2297, 0.9401, 0.5752], ["O", 0.9241, 0.0693, 0.6034], ["O", 0.0214, 0.4326, 0.5406], ["O", 0.7553, 0.0784, 0.7688], ["Tb", 0.5472, 0.8741, 0.3571], ["O", 0.8636, 0.9096, 0.7676], ["O", 0.5946, 0.4497, 0.6828], ["Si", 0.6921, 0.638, 0.5665], ["Si", 0.6401, 0.1189, 0.7759], ["O", 0.3849, 0.1677, 0.3784], ["Si", 0.6758, 0.7394, 0.2959], ["O", 0.5702, 0.2338, 0.6311], ["O", 0.4279, 0.614, 0.6296], ["O", 0.3916, 0.7028, 0.4196], ["O", 0.1861, 0.2927, 0.5718], ["O", 0.1407, 0.3945, 0.4713], ["O", 0.722, 0.7306, 0.616], ["O", 0.1281, 0.775, 0.2964], ["Tb", 0.5546, 0.0584, 0.5685], ["Si", 0.0073, 0.4499, 0.6506], ["O", 0.8998, 0.4639, 0.2983], ["O", 0.5787, 0.6406, 0.5322], ["Tb", 0.2733, 0.193, 0.5271], ["O", 0.0156, 0.7831, 0.8224], ["O", 0.5202, 0.0562, 0.3691], ["H", 0.7138, 0.7534, 0.2142], ["H", 0.1037, 0.3295, 0.3192], ["H", 0.872, 0.2865, 0.2201], ["H", 0.3587, 0.8398, 0.2175], ["H", 0.2868, 0.8077, 0.8519], ["H", 0.9929, 0.6543, 0.9139], ["H", 0.7878, 0.2904, 0.8262], ["H", 0.6541, 0.6576, 0.7988]]}, "structure_after_r2scan": {"lattice_angstrom": [[11.424, 0.0, 0.0], [-5.712, 9.894, 0.0], [0.0, 0.0, 26.918]], "sites_fractional": [["W", 0.1278, 0.6484, 0.0725], ["Se", 0.7941, 0.3156, 0.0102], ["Se", 0.7934, 0.3152, 0.134], ["W", 0.2943, 0.9826, 0.0727], ["Se", 0.961, 0.6495, 0.0111], ["Se", 0.9609, 0.648, 0.1348], ["W", 0.1275, 0.1486, 0.0726], ["Se", 0.7945, 0.8155, 0.0109], ["Se", 0.7942, 0.8156, 0.1348], ["W", 0.2943, 0.4824, 0.0723], ["Se", 0.9609, 0.1486, 0.0105], ["Se", 0.9611, 0.1493, 0.1344], ["W", 0.4614, 0.8154, 0.0726], ["Se", 0.1276, 0.4823, 0.0101], ["Se", 0.1278, 0.4818, 0.1341], ["W", 0.4609, 0.3155, 0.0725], ["Se", 0.1274, 0.9818, 0.0106], ["Se", 0.1281, 0.9827, 0.1349], ["W", 0.6271, 0.6485, 0.0728], ["Se", 0.2941, 0.3152, 0.0104], ["Se", 0.2942, 0.3158, 0.1345], ["W", 0.7942, 0.9824, 0.0727], ["Se", 0.4614, 0.6491, 0.0104], ["Se", 0.4603, 0.6484, 0.1348], ["W", 0.627, 0.1486, 0.0722], ["Se", 0.2945, 0.8157, 0.0107], ["Se", 0.2944, 0.8154, 0.1346], ["W", 0.7936, 0.482, 0.0724], ["Se", 0.4604, 0.1487, 0.0103], ["Se", 0.4612, 0.1491, 0.1346], ["W", 0.9614, 0.8159, 0.073], ["Se", 0.6272, 0.4823, 0.0104], ["Se", 0.6273, 0.4816, 0.1347], ["W", 0.961, 0.3157, 0.0723], ["Se", 0.6278, 0.9819, 0.0104], ["Se", 0.6275, 0.9826, 0.1347], ["O", 0.1565, 0.553, 0.6468], ["Si", 0.2191, 0.7138, 0.2863], ["Si", 0.089, 0.4887, 0.4806], ["Tb", 0.8418, 0.4468, 0.5465], ["O", 0.2145, 0.1327, 0.4315], ["Tb", 0.0174, 0.8208, 0.3482], ["O", 0.6282, 0.2092, 0.7204], ["O", 0.3282, 0.903, 0.5875], ["O", 0.0212, 0.8788, 0.4339], ["O", 0.9282, 0.3687, 0.4659], ["Tb", 0.9136, 0.6779, 0.4654], ["O", 0.705, 0.2682, 0.805], ["O", 0.2683, 0.318, 0.3613], ["O", 0.2782, 0.4238, 0.6811], ["O", 0.9535, 0.452, 0.7101], ["O", 0.5824, 0.2914, 0.3034], ["O", 0.7169, 0.4737, 0.4825], ["O", 0.1899, 0.0531, 0.5957], ["Tb", 0.7413, 0.699, 0.6972], ["O", 0.9524, 0.0509, 0.409], ["O", 0.1098, 0.7262, 0.7257], ["O", 0.6889, 0.8701, 0.704], ["Tb", 0.3855, 0.4957, 0.4061], ["O", 0.1226, 0.5569, 0.4196], ["Tb", 0.9192, 0.3997, 0.3814], ["O", 0.3175, 0.678, 0.5159], ["Si", 0.3031, 0.5675, 0.6653], ["O", 0.1394, 0.573, 0.255], ["O", 0.5178, 0.0057, 0.4822], ["Si", 0.5515, 0.204, 0.3523], ["O", 0.9161, 0.1018, 0.6905], ["Tb", 0.9756, 0.2189, 0.5323], ["Si", 0.517, 0.1433, 0.6754], ["O", 0.7474, 0.2357, 0.5401], ["O", 0.8947, 0.6003, 0.3886], ["O", 0.079, 0.8088, 0.5637], ["Si", 0.0793, 0.6919, 0.8346], ["O", 0.6716, 0.901, 0.4112], ["O", 0.539, 0.6414, 0.3419], ["O", 0.9469, 0.3011, 0.6325], ["O", 0.2453, 0.7461, 0.8217], ["Tb", 0.5511, 0.8396, 0.6431], ["O", 0.9999, 0.5549, 0.8001], ["O", 0.6133, 0.5915, 0.7657], ["O", 0.8248, 0.7243, 0.5347], ["O", 0.3965, 0.1786, 0.6867], ["Si", 0.9781, 0.5856, 0.7421], ["O", 0.6839, 0.3121, 0.3877], ["O", 0.0511, 0.0732, 0.5026], ["Si", 0.5618, 0.3991, 0.4607], ["O", 0.9416, 0.5293, 0.6158], ["O", 0.414, 0.333, 0.5985], ["Si", 0.2495, 0.6957, 0.3992], ["O", 0.0553, 0.3769, 0.3233], ["Si", 0.8609, 0.1352, 0.6402], ["O", 0.2662, 0.6768, 0.3393], ["O", 0.4617, 0.9842, 0.6717], ["Si", 0.0516, 0.0294, 0.4458], ["O", 0.6266, 0.6396, 0.2509], ["O", 0.568, 0.467, 0.4061], ["O", 0.1744, 0.1319, 0.7242], ["O", 0.4292, 0.4094, 0.4826], ["O", 0.8015, 0.7284, 0.323], ["Tb", 0.221, 0.2326, 0.6478], ["O", 0.5171, 0.9974, 0.7837], ["Tb", 0.6974, 0.2014, 0.4593], ["O", 0.6656, 0.4947, 0.5804], ["O", 0.3762, 0.8145, 0.2672], ["Tb", 0.7063, 0.4984, 0.3393], ["Tb", 0.362, 0.0209, 0.4384], ["O", 0.0633, 0.647, 0.8928], ["O", 0.2775, 0.997, 0.7571], ["O", 0.8413, 0.5941, 0.7378], ["Si", 0.0062, 0.4367, 0.2749], ["Si", 0.317, 0.1492, 0.7427], ["Si", 0.2557, 0.1734, 0.3699], ["O", 0.8018, 0.0726, 0.4798], ["O", 0.3793, 0.6997, 0.7007], ["O", 0.039, 0.6081, 0.4995], ["Si", 0.8143, 0.9963, 0.7336], ["O", 0.5079, 0.2387, 0.4706], ["Tb", 0.0503, 0.8971, 0.7471], ["Tb", 0.6253, 0.4082, 0.7571], ["O", 0.2843, 0.0182, 0.5142], ["Tb", 0.5356, 0.8196, 0.4904], ["O", 0.4212, 0.2676, 0.7775], ["Tb", 0.9445, 0.8889, 0.5959], ["O", 0.1505, 0.0413, 0.3414], ["O", 0.8111, 0.1702, 0.3923], ["O", 0.7025, 0.0769, 0.6354], ["O", 0.9458, 0.8398, 0.6712], ["O", 0.6778, 0.8739, 0.2969], ["O", 0.578, 0.8926, 0.5644], ["Tb", 0.3379, 0.8455, 0.7436], ["Tb", 0.3336, 0.5037, 0.5424], ["Si", 0.8093, 0.0445, 0.4208], ["O", 0.2259, 0.821, 0.4062], ["O", 0.958, 0.3299, 0.2295], ["Si", 0.561, 0.384, 0.6226], ["Tb", 0.175, 0.6745, 0.5724], ["Si", 0.223, 0.9466, 0.5677], ["O", 0.9168, 0.076, 0.5962], ["O", 0.0752, 0.4497, 0.5433], ["O", 0.7727, 0.097, 0.7626], ["Tb", 0.5284, 0.8567, 0.3477], ["O", 0.8787, 0.9252, 0.7649], ["O", 0.6054, 0.4579, 0.6758], ["Si", 0.6801, 0.6468, 0.5632], ["Si", 0.6517, 0.1293, 0.7694], ["O", 0.4043, 0.1826, 0.3752], ["Si", 0.6645, 0.7281, 0.3029], ["O", 0.5803, 0.2438, 0.6247], ["O", 0.3883, 0.6243, 0.6135], ["O", 0.395, 0.7133, 0.4164], ["O", 0.1818, 0.2901, 0.5679], ["O", 0.1947, 0.4254, 0.4702], ["O", 0.7011, 0.7313, 0.6149], ["O", 0.1285, 0.7802, 0.2939], ["Tb", 0.5561, 0.0625, 0.5677], ["Si", 0.9927, 0.4531, 0.6526], ["O", 0.8948, 0.4582, 0.3032], ["O", 0.5631, 0.6428, 0.5285], ["Tb", 0.2824, 0.2089, 0.5225], ["O", 0.0401, 0.8014, 0.8201], ["O", 0.5215, 0.052, 0.3664], ["H", 0.6845, 0.6859, 0.2229], ["H", 0.1223, 0.348, 0.3239], ["H", 0.8764, 0.2449, 0.2344], ["H", 0.3966, 0.8483, 0.2336], ["H", 0.3046, 0.7915, 0.8492], ["H", 0.0227, 0.6843, 0.9141], ["H", 0.7909, 0.3046, 0.8217], ["H", 0.5849, 0.6365, 0.7886]]}, "definitions": "The barrier for holes is the channel's valence edge less the insulator's, and that for electrons is the insulator's conduction edge less the channel's. By our own rule, the glass's valence edge passes over one filled level for every 20 anions, which in oxides usually puts it 0.2 to 0.7 eV under the highest, and with nitrogen can put it further. Its conduction edge passes over up to as many empty levels that are spread over fewer than ten atoms.", "run_times": ["r²SCAN and HSE06 on the channel in our DFT code, 2 runs (3 to 12 atoms): 24 to 45 s each on 16 vCPUs (AMD EPYC, Intel Xeon).", "melt, quench and vibrations of the glass with PET-MAD, 6 runs (110 atoms): 1,655 to 3,302 s each on 4 vCPUs (AMD EPYC).", "r²SCAN relaxation of the glass in our DFT code, 6 runs (110 atoms): 213 to 869 s each on 16 vCPUs (AMD EPYC, Intel Xeon).", "levels of the glass in our DFT code, once with HSE06 and twice with dielectric-dependent PBE0, 6 runs (110 atoms): 219 to 631 s each on 16 vCPUs (AMD EPYC, Intel Xeon).", "melt and quench of the film with PET-MAD, 16 runs (133 atoms): 853 to 1,870 s each on 4 vCPUs (AMD EPYC, Intel Xeon).", "relaxation of the sheet on the film with PET-MAD and D3, 16 runs (169 atoms): 360 to 782 s each on 4 vCPUs (AMD EPYC).", "r²SCAN+rVV10 relaxation of the stack in our DFT code, 16 runs (169 atoms): 88 to 264 s each on 16 vCPUs (AMD EPYC, Intel Xeon)."]}